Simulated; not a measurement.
{"formula": "Na2AgPaS4", "space_group": "P2/m", "property": "spin–orbit splittings at the band edges", "method": {"name": "r²SCAN with spin–orbit coupling", "program": "dft", "known_error": "In our tests on 11 semiconductors with no atom heavier than tellurium, r²SCAN's split-off energies were typically 5% under the measured ones (in Carrier and Wei, arXiv:cond-mat/0403409), while its gaps are usually too narrow, and its spin splittings have had only one test against measurement (Sakano et al., arXiv:1205.3005)."}, "notes": ["The bands, and so the gap, were made self-consistent with spin–orbit coupling, with no atom moved.", "The crystal has an inversion, which with time reversal keeps every level twofold, so no band's spins are split.", "Coordinates of k are in the reciprocal axes of the conventional cell.", "The remaining notes are on the crystal's structure and ground state.", "Few compounds of Pa have been made, so a missing competing phase is likelier than usual.", "r²SCAN puts Cu's and Ag's filled d levels too high, so such a compound's gap is typically 0.6 to 1.1 eV too narrow, and can close.", "With spin–orbit coupling a gap in r²SCAN is usually too narrow, so it needn't be nearer the real one than the gap without."], "values": {"r²SCAN_gap_without_the_coupling_eV": 0.81, "r²SCAN_gap_with_the_coupling_eV": 0.62, "valence_top_at": "zone-boundary point k = (0.5, 0.5, −0.5)", "conduction_bottom_at": "zone-boundary point k = (0.5, 0.5, −0.5)", "valence_spin_splitting_meV": 0, "valence_spin_splitting_coefficient_α_eV_Å": 0, "conduction_spin_splitting_meV": 0, "conduction_spin_splitting_coefficient_α_eV_Å": 0}, "structure": {"cell": {"a": 6.537, "b": 4.066, "c": 6.993, "beta": 108.13}, "sites": [["Na", "1a", 0, 0, 0], ["Na", "1e", 0.5, 0.5, 0], ["Ag", "1f", 0, 0.5, 0.5], ["Pa", "1g", 0.5, 0, 0.5], ["S", "2m", 0.2631, 0, 0.7317], ["S", "2n", 0.2683, 0.5, 0.2741]], "relaxed_in": "r²SCAN", "starting_structure": "a calculated one from the Alexandria database"}, "ground_state": {"method": "r²SCAN", "program": "dft", "energy_above_hull_meV_per_atom": 28, "magnetic_order": "none"}, "notes_on_the_results": {"notes": ["Without the coupling, the conduction edge at the zone-boundary point k = (0.5, 0.5, −0.5) has three levels within 395 meV. With it, the second pair of levels there lies 511 meV higher than the first, and the third 691 meV higher. The closest fit to one threefold level has a split-off energy of 535 meV. That doesn't count as a value, since they may be unrelated f levels of Pa.", "Without the coupling, the valence edge isn't a threefold level that lies clear of the other bands, so it gets no split-off energy."]}, "run_times": {"this_property": ["r²SCAN+SOC single point with band energies (8 atoms, 96 k-points, with a search for the band edges over many further k-points): 6 s on 16 vCPUs (AMD EPYC)."]}}